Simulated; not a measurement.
{"formula": "SrAg2SnS4", "space_group": "I222", "property": "Pockels effect", "method": {"name": "r²SCAN perturbation theory for χ⁽²⁾, the Raman tensors, the Born charges and the vibrations at Γ, in a clamped cell at 0 K and at low optical frequency", "program": "The DFT code, with our own scripts for combining those by Veithen, Gonze and Ghosez's formula", "known_error": "In our tests on three crystals whose gaps in r²SCAN are under 1.5 eV, CdSe's r was 0.9 times the measured one, GaAs's 1.4 times, and CuCl's had the wrong sign."}, "notes": ["r is in Voigt's notation, with x, y and z along a, b and c. Symmetry gives the entries that aren't listed, and all change sign in the inverted crystal.", "Each largest value is over all polarisations of the light and directions of the field. The field's sense, which isn't given, is the one that makes r positive, and its parts' signs follow that.", "A field E changes the refractive index n by −n³rE/2.", "The values leave out spin–orbit coupling.", "The remaining notes are on the crystal's structure and ground state.", "r²SCAN puts Cu's and Ag's filled d levels too high, so such a compound's gap is typically 0.6 to 1.1 eV too narrow, and can close."], "values": {"largest_r_pm_per_V": 3.47, "largest_n3r_pm_per_V": 52.6, "largest_n3r_over_the_permittivity_along_the_field_pm_per_V": 3.77, "of_the_largest_r": {"light_polarised": "at θ = 49° from z and φ = 42° from x", "field": "at θ = 68° from z and φ = 49° from x", "electrons_part_pm_per_V": 0.65, "ions_part_pm_per_V": 2.82, "clamped_permittivity_along_the_field": 15.4, "vibrations_that_give_most": [{"frequency_cm-1": 62, "part_pm_per_V": 0.89, "kinetic_energy": "55% on Sr, 27% on Ag and 11% on Sn"}]}, "of_the_largest_n3r_over_the_permittivity": {"light_polarised": "at θ = 63° from z and φ = 46° from x", "field": "at θ = 38° from z and φ = 36° from x", "refractive_index": 2.518, "r_pm_per_V": 3.01, "electrons_part_pm_per_V": 0.6, "ions_part_pm_per_V": 2.41, "clamped_permittivity_along_the_field": 12.7, "vibrations_that_give_most": [{"frequency_cm-1": 166, "part_pm_per_V": 0.71, "kinetic_energy": "73% on S and 24% on Sn"}, {"frequency_cm-1": 62, "part_pm_per_V": 0.63, "kinetic_energy": "55% on Sr, 27% on Ag and 11% on Sn"}]}, "r_pm_per_V": {"r52": -3.3, "r41": -3.19, "r63": -2.27}, "electrons_parts_pm_per_V": {"r52": -0.58, "r41": -0.61, "r63": -0.49}, "ions_parts_pm_per_V": {"r52": -2.72, "r41": -2.58, "r63": -1.78}, "refractive_indices_for_light_polarised": {"along a": 2.614, "along b": 2.538, "along c": 2.331}}, "structure": {"cell": {"a": 6.9, "b": 7.125, "c": 7.824}, "sites": [["Ag", "4i", 0, 0, 0.3083], ["Sr", "2b", 0.5, 0, 0], ["Sn", "2d", 0, 0.5, 0], ["S", "8k", 0.202, 0.306, 0.8227]], "relaxed_in": "r²SCAN", "starting_structure": "a calculated one, made by putting other elements into a structure from the Materials Project or the Crystallography Open Database and relaxing it with the learned potential PET-OMat"}, "ground_state": {"method": "r²SCAN", "program": "dft", "energy_above_hull_meV_per_atom": 0, "magnetic_order": "none"}, "notes_on_the_results": {"notes": ["The electrons' response keeps r²SCAN's own gap, which is about 0.6 eV on its k-mesh, though a mesh can miss the band edges. The cell is clamped, as above its acoustic resonances, so the part that a piezoelectric strain adds is left out.", "The product n³r is largest for about the same light and field as r."]}, "run_times": {"this_property": ["r²SCAN DFPT Raman tensors and χ⁽²⁾ with their ground state (8 atoms, 4×4×4 k-mesh, 6×6×6 k-mesh for the density and further k-points of its own for the field's response): 5.8 min on 16 vCPUs (Intel Xeon).", "r²SCAN DFPT Γ-point phonons, permittivity and Born charges with their ground state (8 atoms, 5×5×5 k-mesh, further k-points of its own for the field's response): 2.7 min on 4 vCPUs (Intel Xeon Platinum 8488C).", "Together these used 1.7 vCPU-hours."]}}